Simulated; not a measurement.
{"fragment": "Ni(CH2CHCH2)2", "formula": "NiC6H10", "covered_by": "CH3*, 7 in the cell, or 6.7 a nm²", "face": "δ-Ni₂Si(100)", "about": "Part of a network of reactions for the thermal atomic layer deposition of Ni2Si on itself. The slab was cut from the crystal at rev-vdW-DF2's lattice (a = 5.016, b = 3.715, c = 7.040 Å), and is 6.9 Å thick, with its lowest 44% of atoms held and Ni outermost. In rev-vdW-DF2 it had the lowest surface energy, by only 1 to 3%, of 57 endings of 9 low-index faces that aren't polar, each in its smallest cell, at chemical potentials midway between those of the film's equilibria with its two neighbouring solids. In rev-vdW-DF2's tests of this slab with Cl, CO and an adatom, a finer k-mesh than the energies' moved an energy of adsorption by up to 0.007 eV (0.5%), a wider cell (where the site was the same) by 0.009 eV (0.7%), and more held layers by 0.07 eV (5.0%), where the percentages are of those energies' mean size. The film is taken to be this form of the crystal, though it may grow in another, or be amorphous.", "method": "Plane-wave PAW DFT in our DFT code. rev-vdW-DF2 made the structures and vibrations, from starts that learned potentials proposed, and r²SCAN+rVV10, optB88-vdW and RPBE are single points on those structures. optB88-vdW is close kin to rev-vdW-DF2, so their agreement shows little. RPBE has no dispersion, so it binds large fragments too weakly, to the slab and to each other. A star marks what is adsorbed. Energies are electronic, with no zero-point energy unless they say so. PET-MAD ran with D3 dispersion. The slab is Ni48Si24, with its lowest 32 atoms held, in a cell of 1.05 nm² by 27.5 Å, with a dipole correction. Its k-mesh is 2×2 shifted for structures and 3×3 for energies, which are extrapolated from a Gaussian smearing of 0.2 eV. Each energy had a search for lower electronic states. rev-vdW-DF2's also tested for a magnet, and the other methods have spin only where it found one. In a bond or a structure the slab's atoms are marked (s) and the layer's (l), and z is from the slab's highest atom under the layer alone. Atoms count as bonded within 1.22 times the sum of their covalent radii plus 0.1 Å, and hollows of different stacking aren't told apart. Wavenumbers are with the slab held still, so by the reduced mass the stretch of a bond to one of its atoms is too low, by up to about half where that atom is much the lighter. The layer is held still too, so the stretch of a heavy atom's bond to one of its light atoms can be several times too low. The layer's copies are spectators, and whatever the equation names is added to them. Every structure has that same count, which stay whole on the slab but are arranged anew, and its energy is taken against the layer alone, as its own search arranged it, which needn't be the lowest way. What is added can squeeze the spectators into the rest of a small cell, which can cost more than on a wide face at this coverage. Only a metal atom that is added, bare or in a complex, may bond to spectators, and not if one of its ligands is their like. Any other bond to one counts as another species, and so as another step. Whether such a layer would form, or last at a process's temperature, isn't tested here.", "the_layer_alone_in_rev-vdW-DF2": {"copies_by_their_bonds": {"C to 1 Ni and 1 Si": 3, "C to 1 Ni": 2, "C to 1 Ni and 1 Si; H to 1 Ni": 1, "C to 2 Ni; H to 1 Ni": 1}}, "known_errors": ["Against 9 binding energies of H, O and small molecules on Ru, Rh and Ir, derived from measurements, the mean absolute error was 0.33 eV (29% of the mean size) in rev-vdW-DF2, 0.49 (43%) in r²SCAN+rVV10, 0.33 (29%) in optB88-vdW and 0.29 (25%) in RPBE. In rev-vdW-DF2, all of them were too strong. RPBE's error is mostly that of NH₃ and two alkanes, which it binds too weakly or not at all. In rev-vdW-DF2, 7 differences between them of over 0.2 eV (0.61 on average) were 25% off, and 100% had the right sign. So rev-vdW-DF2 missed our pass mark (0.2 eV and 25%, with differences under 50% off and 85% right in sign). Trends between faces are barely tested. No measured case had a halogen, a precursor or a large ligand, or was on Mo or a compound.", "In all 26 whole reactions that were checked against tabulated enthalpies (of metal halides, carbonyls and RuO₄), all four methods put the way from the gaseous precursor to the film too far uphill, by a mean 1.6 to 1.9 eV a molecule (47% to 57% of the mean size). Their spread doesn't show this error, and how it's shared among the steps is unknown.", "That check is of clean faces. Among spectators only two values were checked, water's binding among O on Ru and CO's barrier to burning among O on Rh (with 0.44 of a layer, against the measured 0.5), and the mean absolute error was 0.18 eV (20% of the mean size) in rev-vdW-DF2, 0.33 (37%) in r²SCAN+rVV10, 0.18 (21%) in optB88-vdW and 0.27 (30%) in RPBE. These are too few for a pass.", "A lower arrangement may exist. A fragment that is no step's reactant has seldom had such a start.", "Of 161 random states and tops on covered faces, a search twice as long from another seed found one lower by over 0.1 eV for 29 (18%), by 1.12 eV at most, and only a higher one for 25. It found one for 1 of the 2 that had none.", "In 14 random cases with no spin in the narrower cells, VASP's r²SCAN+rVV10 gave the saddles' heights over their two ends within 0.008 eV of this program's on average (1.0% of their mean size), and 0.04 eV at worst."], "search": "The learned potential PET-MAD relaxed 56 starts, and then 72 changes to the lowest. The starts brought the free molecule down onto the layer or into a hole in it, or took its poses from the clean face, so a lower form may lie behind a barrier. One more had DFT's state on the clean face, held while the spectators settled. Another learned potential relaxed the lowest again. DFT relaxed 7 of the proposed structures.", "reaction": "Ni(CH2CHCH2)2(g) → Ni(CH2CHCH2)2*", "its_energy_eV": {"covered": {"rev-vdW-DF2": -0.49, "r²SCAN+rVV10": -0.55, "optB88-vdW": -0.66, "RPBE": 0.28, "range": "0.94 eV, 190% of their mean size (0.17 eV without RPBE)", "signs": "differ, but only by RPBE's"}, "clean": {"rev-vdW-DF2": -3.05, "r²SCAN+rVV10": -3.36, "optB88-vdW": -2.93, "RPBE": -1.37}}, "rise_from_the_clean_face_eV": {"rev-vdW-DF2": 2.56, "r²SCAN+rVV10": 2.81, "optB88-vdW": 2.26, "RPBE": 1.64, "range": "1.17 eV, 50% of their mean size (0.55 eV without RPBE)", "signs": "agree"}, "entrance": {"about": "A rough estimate of what it costs to get through the layer. PET-MAD pressed the molecule through the layer onto the slab and lifted it off in several ways, and DFT relaxed only the highest point of the lowest one or two, with the height of its centre held and springs that keep its bonds from stretching far, which can raise it. A point whose layer then moved by over 0.8 Å is passed over, so the easiest way in may be lower. It lay 2.7 Å from the slab. That is no saddle, it includes any rearranging of the layer, and the factor has no entropy. In rev-vdW-DF2 it takes 1.3 eV/Å to hold it there, so it's on a steep slope, and the top lies elsewhere. The layer moved by up to 0.3 Å in that relaxation, so a point further in may lie higher.", "above_the_free_molecule_eV": {"r²SCAN+rVV10": 0.68, "optB88-vdW": 0.91, "RPBE": 3.02, "signs": "agree"}, "°C": [200, 300, 400], "log10_Boltzmann_factor": {"rev-vdW-DF2": [-10.8, -8.9, -7.6], "r²SCAN+rVV10": [-7.2, -5.9, -5.1], "optB88-vdW": [-9.7, -8.0, -6.8], "RPBE": [-32.1, -26.5, -22.6], "range": [24.9, 20.6, 17.5], "range_without_RPBE": [3.6, 3.0, 2.5]}}, "in_rev-vdW-DF2": {"bonded": "it lies clear of the slab", "bonded_on_the_clean_face": "Ni to 3 Ni and 2 Si; C to 1 Ni (×4); C to 2 Ni; H to 1 Ni", "bonds_to_the_slab_Å": "none, and the nearest contact is 3.33 Å", "own_bonds_Å": {"Ni1–C2": 2.02, "Ni1–C5": 1.97, "C2–C5": 1.42, "Ni1–C7": 2.01, "C5–C7": 1.41, "Ni1–C10": 2.01, "Ni1–C13": 1.96, "C10–C13": 1.41, "Ni1–C15": 2.02, "C13–C15": 1.42}, "bader_charge_e": 0.0, "bader_charges_e": {"Ni1": 0.52, "C2": -0.15, "C5": -0.09, "C7": -0.14, "C10": -0.14, "C13": -0.08, "C15": -0.15}, "work_function_eV": {"the_layer_alone": 4.36, "with_it": 4.18}, "wavenumbers_cm-1": "25 30 42 45 70 81 122 136 148 320 372 376 390 408 449 476 499 665 699 745 757 834 870 877 893 894 896 961 984 1003 1008 1201 1205 1207 1209 1377 1380 1448 1450 1480 1487 2998 3008 3009 3012 3013 3025 3094 3106 3109 3110", "to_the_nearest_spectators_Å": ["H11–H(l) 2.42", "H8–H(l) 2.48", "H17–H(l) 2.85"], "structure_Å": "Ni1 0.00 0.00 4.52; C2 -1.88 -0.35 3.88; H3 -2.43 -0.29 4.82; H4 -2.34 0.17 3.04; C5 -1.00 -1.44 3.63; H6 -0.72 -1.66 2.59; C7 -0.23 -1.99 4.67; H8 0.56 -2.71 4.42; H9 -0.63 -2.07 5.69; C10 1.87 0.29 5.22; H11 2.45 0.31 4.29; H12 2.29 -0.31 6.02; C13 0.99 1.35 5.55; H14 0.67 1.47 6.59; C15 0.25 2.01 4.53; H16 -0.54 2.71 4.81; H17 0.71 2.18 3.55; H(l) 3.61 0.90 2.25; H(l) 0.82 -4.04 2.35; H(l) 2.46 3.57 1.78"}, "notes": ["Ni(CH2CHCH2)2* is bound differently on the clean face (Ni to 3 Ni and 2 Si; C to 1 Ni (×4); C to 2 Ni; H to 1 Ni), so the two faces' values are of unlike states."], "run_times": ["a search for a fragment's layers with the learned potential PET-MAD (128 atoms): 4,449 s on 16 vCPUs (AMD EPYC).", "anneals by molecular dynamics, and relaxations with a learned potential, and not DFT (100 atoms): 111 s on one shared H100.", "relaxations with a learned potential, and not DFT, 2 runs (100 to 117 atoms): 1 to 3 s each on one shared H100.", "rev-vdW-DF2 relaxation of a slab in our DFT code, 11 runs (100 to 117 atoms): 59 to 596 s each on 16 vCPUs (AMD EPYC, Intel Xeon).", "rev-vdW-DF2 single point on a slab in our DFT code, with a search for lower electronic states, 5 runs (100 to 117 atoms): 90 to 1,109 s each on 16 vCPUs (AMD EPYC, Intel Xeon).", "a search for a fragment's poses with the learned potential PET-MAD (89 atoms): 1,311 s on 16 vCPUs (AMD EPYC).", "a search for a fragment's poses among spectators with the learned potential PET-MAD (117 atoms): 1,240 s on 16 vCPUs (AMD EPYC).", "a search for spectators' places around a held fragment with the learned potential PET-MAD (117 atoms): 274 s on 16 vCPUs (AMD EPYC).", "r²SCAN+rVV10 single point on a slab in our DFT code, with a search for lower electronic states, 3 runs (100 to 117 atoms): 278 to 575 s each on 16 vCPUs (Intel Xeon).", "optB88-vdW single point on a slab in our DFT code, with a search for lower electronic states, 3 runs (100 to 117 atoms): 71 to 198 s each on 16 vCPUs (Intel Xeon).", "RPBE single point on a slab in our DFT code, with a search for lower electronic states, 3 runs (100 to 117 atoms): 41 to 79 s each on 16 vCPUs (AMD EPYC, Intel Xeon).", "rev-vdW-DF2 force constants of an adsorbate by finite differences in our DFT code, 3 runs (117 atoms): 1,037 to 1,518 s each on 16 vCPUs (Intel Xeon).", "rev-vdW-DF2 relaxation with a molecule's height held in our DFT code, with the learned potential PET-MAD choosing the steps, 2 runs (117 atoms): 621 to 708 s each on 16 vCPUs (Intel Xeon)."]}